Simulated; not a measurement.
{"material": "amorphous La₀.₉Ca₀.₁O₁.₂₄N₀.₁₄ on GaN", "family": "amorphous insulators on GaN and silicon carbide", "design": {"channel": "GaN", "host": "La", "guest": "Ca", "share": 0.1, "nitrogen": 0.1}, "what": "one cell of amorphous La₀.₉Ca₀.₁O₁.₂₄N₀.₁₄", "formula": "Ca4La35N5O49", "method": "Quenched from the melt with the learned potential PET-MAD, which also gave the vibrations, and relaxed with its cell in r²SCAN (our DFT code). The gap with vibrations is from one snapshot, so its difference from the gap at rest is noisy. A gap is at Γ. It passes over one filled level for every 20 anions, and up to as many empty ones that are spread over fewer than ten atoms. The optical permittivity is from r²SCAN in VASP.", "check_against_measurements": {"summary": "Barriers for holes were compared with 18 photoemission values from three groups, mostly of simple oxides on GaN. A change of insulator within one group's values was 0.63 eV off, against 1.03 eV for predicting no change, but among the metal oxides alone it was hardly better than predicting no change. Barriers for electrons failed the same check (1.6 eV off, no better than no change), and oxynitrides, the interface's own dipole and the other properties are unchecked.", "properties": {"barrier for holes": {"bar": "missed, with an error in a change of 0.63 eV, where 0.5 was allowed and predicting no change gives 1.03", "least_change_taken_as_resolved": "0.65 eV"}}, "failed": {"barrier for electrons": "an error in a change of 1.63 eV, against a bar of 0.50 and 1.60 for predicting no change"}}, "known_limit": "Against 12 measured cases on GaN and SiC, ten of this method's conduction edges were within about 0.8 eV, as often high as low. MgO's was about 3 eV too low, and that of an oxide of Al and Ti 1.5 eV too high. So a change in the barrier for electrons between insulators was no better than predicting none.", "caveats": ["By our own rule, a cell is partly crystallised if its cations' strongest Bragg peak is over half a perfect crystal's. Glassy ones have 0.15 to 0.4 of it, and some lie between.", "The hybrid's gaps of these glasses can miss those of real films by about 2 eV either way. Silica's is 9.9 eV against a measured 8.9 (Afanas'ev and Stesmans, 2000), and MgO's barriers on GaN are 2.3 eV for holes and 0.1 for electrons, against a measured 1.2 and 2.8 (Supardan and colleagues, 2019)."], "quench_ps": 13.8, "partly_crystallised": false, "density_g_cm3": 5.373, "optical_permittivity_zz": 4.228, "gap_ev": {"r2scan": 2.244, "hse06": 2.99, "dielectric_dependent_pbe0": 3.613, "dielectric_dependent_pbe0_with_vibrations": 3.646}, "cations": {"Ca": {"anions_around": 4.75, "median_bond_angstrom": 2.279}, "La": {"anions_around": 5.543, "median_bond_angstrom": 2.423}}, "largest_force_left_ev_angstrom": 0.033, "structure_from_learned_potential": {"lattice_angstrom": [[12.17, 0.0, 0.0], [0.0, 12.17, 0.0], [0.0, 0.0, 12.17]], "sites_fractional": [["O", 0.507, 0.4633, 0.166], ["Ca", 0.459, 0.6846, 0.7906], ["La", 0.8548, 0.0208, 0.0981], ["La", 0.0192, 0.5315, 0.7077], ["O", 0.7538, 0.2032, 0.7565], ["La", 0.5686, 0.2336, 0.7868], ["O", 0.5097, 0.462, 0.48], ["O", 0.9889, 0.1325, 0.0014], ["La", 0.7159, 0.0673, 0.5854], ["La", 0.6462, 0.3329, 0.1267], ["La", 0.9984, 0.7794, 0.2166], ["La", 0.7256, 0.8202, 0.3576], ["La", 0.7182, 0.5547, 0.8808], ["O", 0.8294, 0.5142, 0.7317], ["O", 0.298, 0.7758, 0.853], ["La", 0.0964, 0.1005, 0.699], ["La", 0.9183, 0.8232, 0.5784], ["La", 0.197, 0.9543, 0.4355], ["O", 0.0696, 0.6879, 0.0384], ["O", 0.9664, 0.0921, 0.2459], ["O", 0.566, 0.499, 0.7769], ["O", 0.5271, 0.2856, 0.9597], ["O", 0.7859, 0.4222, 0.0005], ["La", 0.675, 0.79, 0.0731], ["O", 0.404, 0.308, 0.7149], ["La", 0.8437, 0.1792, 0.3522], ["La", 0.8694, 0.258, 0.9295], ["La", 0.506, 0.0903, 0.0511], ["O", 0.9707, 0.4514, 0.5354], ["O", 0.8328, 0.669, 0.9901], ["La", 0.1249, 0.34, 0.4604], ["O", 0.963, 0.5826, 0.2447], ["La", 0.5316, 0.5741, 0.3151], ["La", 0.4292, 0.8295, 0.544], ["O", 0.6122, 0.7268, 0.8939], ["La", 0.3736, 0.4822, 0.6186], ["N", 0.2447, 0.7795, 0.524], ["N", 0.5607, 0.9538, 0.1721], ["La", 0.154, 0.0281, 0.9999], ["O", 0.8782, 0.1608, 0.5379], ["O", 0.7332, 0.3434, 0.3023], ["O", 0.7084, 0.6237, 0.4219], ["O", 0.7297, 0.3935, 0.5311], ["La", 0.3627, 0.9639, 0.8302], ["La", 0.9596, 0.8044, 0.9172], ["O", 0.3734, 0.6757, 0.3228], ["O", 0.9713, 0.3221, 0.3398], ["N", 0.5019, 0.2128, 0.2123], ["O", 0.2888, 0.4395, 0.0031], ["O", 0.538, 0.0541, 0.8466], ["La", 0.6507, 0.5567, 0.593], ["O", 0.4815, 0.6531, 0.605], ["La", 0.2253, 0.6158, 0.9479], ["La", 0.3523, 0.3376, 0.1649], ["O", 0.719, 0.0268, 0.3964], ["O", 0.2208, 0.1348, 0.8376], ["O", 0.3229, 0.5507, 0.7914], ["N", 0.7419, 0.8823, 0.6229], ["O", 0.1679, 0.8217, 0.2971], ["O", 0.0071, 0.7189, 0.7241], ["O", 0.7485, 0.1774, 0.0553], ["Ca", 0.4274, 0.424, 0.8815], ["La", 0.0688, 0.2458, 0.1835], ["O", 0.791, 0.9062, 0.9465], ["O", 0.8135, 0.846, 0.1939], ["La", 0.178, 0.8135, 0.701], ["Ca", 0.597, 0.3146, 0.4349], ["La", 0.8603, 0.3204, 0.6422], ["N", 0.3882, 0.943, 0.3781], ["La", 0.6582, 0.8921, 0.8], ["O", 0.0969, 0.938, 0.8321], ["O", 0.2109, 0.501, 0.5234], ["O", 0.0826, 0.5116, 0.8811], ["La", 0.8571, 0.4845, 0.3771], ["O", 0.486, 0.8585, 0.7284], ["O", 0.5458, 0.1573, 0.5383], ["La", 0.533, 0.0683, 0.3361], ["O", 0.0161, 0.3517, 0.036], ["O", 0.1891, 0.1766, 0.5427], ["O", 0.2199, 0.2137, 0.071], ["La", 0.4, 0.8458, 0.213], ["O", 0.5937, 0.7306, 0.2325], ["Ca", 0.3629, 0.1573, 0.6024], ["O", 0.2999, 0.9817, 0.6452], ["O", 0.0626, 0.943, 0.586], ["La", 0.9548, 0.531, 0.0592], ["O", 0.0125, 0.9084, 0.066], ["O", 0.91, 0.7877, 0.3991], ["La", 0.2079, 0.6526, 0.3937], ["O", 0.3465, 0.9726, 0.034], ["O", 0.0171, 0.2875, 0.7655], ["La", 0.1626, 0.3161, 0.9106], ["O", 0.2098, 0.336, 0.2924]]}, "structure_after_r2scan": {"lattice_angstrom": [[12.166, 0.11, 0.029], [0.11, 12.299, 0.104], [0.029, 0.104, 12.139]], "sites_fractional": [["O", 0.5093, 0.4695, 0.1338], ["Ca", 0.4549, 0.6999, 0.7956], ["La", 0.8523, 0.0159, 0.1106], ["La", 0.0295, 0.543, 0.6857], ["O", 0.7455, 0.2134, 0.7564], ["La", 0.5567, 0.2602, 0.7889], ["O", 0.4994, 0.4657, 0.4754], ["O", 0.985, 0.1269, 0.0149], ["La", 0.717, 0.0788, 0.5959], ["La", 0.6496, 0.3288, 0.1251], ["La", 0.9968, 0.7636, 0.2184], ["La", 0.72, 0.8145, 0.351], ["La", 0.7237, 0.5531, 0.8636], ["O", 0.8298, 0.5229, 0.7117], ["O", 0.2921, 0.7808, 0.8562], ["La", 0.0923, 0.1051, 0.6917], ["La", 0.9148, 0.8352, 0.5748], ["La", 0.2004, 0.9533, 0.435], ["O", 0.0644, 0.6816, 0.0355], ["O", 0.9592, 0.0985, 0.2533], ["O", 0.5764, 0.4597, 0.7808], ["O", 0.5084, 0.286, 0.971], ["O", 0.7837, 0.417, 0.9861], ["La", 0.6851, 0.7742, 0.0661], ["O", 0.3957, 0.2998, 0.6893], ["La", 0.8458, 0.1829, 0.3669], ["La", 0.8695, 0.2483, 0.9262], ["La", 0.5202, 0.0911, 0.051], ["O", 0.9693, 0.4495, 0.5279], ["O", 0.8319, 0.6642, 0.9788], ["La", 0.1273, 0.3449, 0.4575], ["O", 0.9467, 0.5725, 0.2294], ["La", 0.5282, 0.5681, 0.2996], ["La", 0.4354, 0.8336, 0.5486], ["O", 0.6101, 0.7177, 0.8935], ["La", 0.3749, 0.4816, 0.6388], ["N", 0.2563, 0.7808, 0.5312], ["N", 0.5739, 0.9536, 0.176], ["La", 0.1494, 0.0261, 0.9993], ["O", 0.8864, 0.1629, 0.5523], ["O", 0.7306, 0.3504, 0.2974], ["O", 0.6935, 0.6177, 0.4132], ["O", 0.7244, 0.3817, 0.5263], ["La", 0.3637, 0.9786, 0.8312], ["La", 0.9588, 0.8087, 0.9169], ["O", 0.3746, 0.6724, 0.3104], ["O", 0.9721, 0.3211, 0.3389], ["N", 0.51, 0.2162, 0.2208], ["O", 0.2827, 0.4389, 0.0124], ["O", 0.5346, 0.0647, 0.8466], ["La", 0.6455, 0.5478, 0.5832], ["O", 0.4877, 0.654, 0.6173], ["La", 0.2233, 0.6132, 0.9461], ["La", 0.35, 0.3228, 0.1616], ["O", 0.7297, 0.0193, 0.4073], ["O", 0.2163, 0.1328, 0.8387], ["O", 0.3509, 0.5508, 0.8147], ["N", 0.7543, 0.9017, 0.6535], ["O", 0.1527, 0.8151, 0.3146], ["O", 0.0103, 0.7283, 0.7152], ["O", 0.7403, 0.1694, 0.0515], ["Ca", 0.4559, 0.4593, 0.9463], ["La", 0.0635, 0.2453, 0.1805], ["O", 0.7898, 0.9033, 0.9565], ["O", 0.8155, 0.8332, 0.1938], ["La", 0.1777, 0.8255, 0.7048], ["Ca", 0.5876, 0.3157, 0.4287], ["La", 0.8591, 0.328, 0.6469], ["N", 0.3956, 0.9418, 0.3763], ["La", 0.6545, 0.9029, 0.8116], ["O", 0.0836, 0.9444, 0.8327], ["O", 0.1984, 0.5055, 0.5555], ["O", 0.0936, 0.5104, 0.8608], ["La", 0.8533, 0.4837, 0.3713], ["O", 0.4861, 0.8685, 0.7303], ["O", 0.5475, 0.1556, 0.5263], ["La", 0.5434, 0.0648, 0.3395], ["O", 0.0169, 0.3473, 0.0249], ["O", 0.1842, 0.1798, 0.535], ["O", 0.218, 0.2079, 0.0715], ["La", 0.4139, 0.85, 0.2073], ["O", 0.5907, 0.7266, 0.2251], ["Ca", 0.3632, 0.1551, 0.5854], ["O", 0.2964, 0.9874, 0.6431], ["O", 0.0641, 0.9455, 0.5788], ["La", 0.9535, 0.5251, 0.0464], ["O", 0.0125, 0.903, 0.072], ["O", 0.897, 0.7664, 0.4031], ["La", 0.2192, 0.6573, 0.4075], ["O", 0.3573, 0.9754, 0.0333], ["O", 0.013, 0.275, 0.77], ["La", 0.1703, 0.3155, 0.9048], ["O", 0.2096, 0.3338, 0.2888]]}, "run_times": ["r²SCAN and HSE06 on the channel's crystal in our DFT code (4 atoms): 11 s on 16 vCPUs (Intel Xeon).", "melt, quench and vibrations of the glass with PET-MAD, 6 runs (93 atoms): 1,504 to 1,628 s each on 4 vCPUs (AMD EPYC).", "r²SCAN relaxation of the glass in our DFT code, 6 runs (93 atoms): 312 to 1,517 s each on 16 vCPUs (Intel Xeon).", "levels of the glass in our DFT code, once with HSE06 and twice with dielectric-dependent PBE0, 6 runs (93 atoms): 301 to 491 s each on 16 vCPUs (AMD EPYC, Intel Xeon).", "melt and quench of the insulator on the channel with PET-MAD, 10 runs (272 atoms): 555 to 3,339 s each on 16 vCPUs (AMD EPYC, Intel Xeon).", "r²SCAN relaxation of the stack in our DFT code, 10 runs (362 atoms): 483 to 1,519 s each on 16 vCPUs (AMD EPYC, Intel Xeon)."]}